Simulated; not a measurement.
{"formula": "Fe4AgAl5", "space_group": "P4/mmm", "property": "Bader charges", "method": {"name": "r²SCAN, with Bader's analysis of the density", "program": "our DFT code", "known_error": "In our tests on over 100 crystals, our DFT code's and VASP's mean charges of an element differed by 0.01 e in the median, and by about 0.3 e at most, in perchlorates, where our DFT code's match a calculation with all the electrons."}, "notes": ["Sites are numbered by element in the order of the structure's list, and are given only where an element's atoms differ by 0.05 e or more.", "A Bader charge is not an oxidation state: in a salt it's usually smaller, and in an alloy it also counts how the atoms share the space.", "Our own script averages the atoms' charges, and gives any maximum of the density on a bond between two like atoms of a non-metal or metalloid to those atoms.", "Electrons between the atoms, as in an electride, count as an atom's unless the density has a maximum there.", "The remaining notes are on the crystal's structure and ground state.", "r²SCAN puts the magnetic metals Cr, Fe and Co too low in energy beside many of their compounds, so one that has been made can seem unstable, most of all where that element is among its competing phases.", "r²SCAN can give a metal moments that are too large, or that the real one lacks, and can choose the wrong order."], "structure": {"cell": {"a": 2.981, "c": 14.634}, "sites": [["Fe", "2g", 0, 0, 0.2142], ["Fe", "2g", 0, 0, 0.4102], ["Ag", "1a", 0, 0, 0], ["Al", "1d", 0.5, 0.5, 0.5], ["Al", "2h", 0.5, 0.5, 0.1246], ["Al", "2h", 0.5, 0.5, 0.3095]], "relaxed_in": "r²SCAN", "starting_structure": "a calculated one from the Alexandria database"}, "values": {"mean_charges_e": {"Fe": -1.7, "Ag": -0.94, "Al": 1.55}, "charges_of_unlike_sites_e": {"Fe1": -1.89, "Fe2": -1.52, "Al1": 1.71, "Al2": 1.46, "Al3": 1.56}, "mean_basin_volumes_Å3": {"Fe": 18.3, "Ag": 20.5, "Al": 7.3}}, "ground_state": {"method": "r²SCAN", "program": "our DFT code", "energy_above_hull_meV_per_atom": 58, "magnetic_order": "antiferromagnetic"}, "run_times": {"this_property": ["Our DFT code, r²SCAN single point with Bader charges (20 atoms, 392 k-points, spin-polarised): 42 s on 16 vCPUs (AMD EPYC)."]}}